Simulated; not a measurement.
{"formula": "RbGe2Br5", "space_group": "Cmcm", "property": "spin–orbit splittings at the band edges", "method": {"name": "r²SCAN with spin–orbit coupling", "program": "dft", "known_error": "In our tests on 11 semiconductors with no atom heavier than tellurium, r²SCAN's split-off energies were typically 5% under the measured ones (in Carrier and Wei, arXiv:cond-mat/0403409), while its gaps are usually too narrow, and its spin splittings have had only one test against measurement (Sakano et al., arXiv:1205.3005)."}, "notes": ["The bands, and so the gap, were made self-consistent with spin–orbit coupling, with no atom moved.", "The crystal has an inversion, which with time reversal keeps every level twofold, so no band's spins are split.", "Coordinates of k are in the reciprocal axes of the conventional cell.", "The remaining notes are on the crystal's structure and ground state.", "The gap of a halide in r²SCAN+rVV10 is typically 25 to 35% too narrow, by our tests."], "structure": {"cell": {"a": 5.558, "b": 12.369, "c": 14.545}, "sites": [["Rb", "4c", 0, 0.008, 0.25], ["Ge", "8f", 0, 0.3588, 0.0652], ["Br", "4c", 0, 0.2967, 0.25], ["Br", "8f", 0, 0.1467, 0.5531], ["Br", "8f", 0, 0.441, 0.6164]], "relaxed_in": "r²SCAN+rVV10", "starting_structure": "a calculated one from the Alexandria database"}, "values": {"r²SCAN_gap_without_the_coupling_eV": 1.75, "r²SCAN_gap_with_the_coupling_eV": 1.73, "valence_top_at": "zone-boundary point k = (0.5, 0.5, 0)", "conduction_bottom_at": "near k = (0.52, 0, 0)", "valence_spin_splitting_meV": 0, "valence_spin_splitting_coefficient_α_eV_Å": 0, "conduction_spin_splitting_meV": 0, "conduction_spin_splitting_coefficient_α_eV_Å": 0}, "ground_state": {"method": "r²SCAN+rVV10", "program": "dft", "energy_above_hull_meV_per_atom": 29, "magnetic_order": "none"}, "notes_on_the_results": {"notes": ["Without the coupling, neither edge is a threefold level that lies clear of the other bands, so no split-off energy is given.", "The remaining notes are on the crystal's structure and ground state.", "The crystal lies 29 meV per atom above another structure of this formula, one built by analogy in space group Ima2."]}, "run_times": {"this_property": ["r²SCAN single point, 2 runs (16 atoms): 17 s (16 k-points) and 22 s (80 k-points) on 4 vCPUs (Intel Xeon).", "r²SCAN single point with band energies, 3 runs (16 atoms, 16 k-points): from 8 s (bands at 41 k-points) to 16 s (bands at 35 k-points) on 16 vCPUs (Intel Xeon), summing to 35 s.", "r²SCAN single point with band energies (16 atoms, 16 k-points, bands at 6 k-points): 24 s on 4 vCPUs (Intel Xeon).", "r²SCAN+SOC single point with band energies (16 atoms, 16 k-points, with a search for the band edges over many further k-points): 47 s on 16 vCPUs (Intel Xeon).", "Together these used 26 vCPU-minutes."]}}